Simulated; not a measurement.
{"title": "The resistivity that Hf2Si's own point defects add", "method": "Plane-wave PAW DFT, at 570 eV with a Fermi–Dirac smearing of 0.1 eV. In a small cell of 96 sites, r²SCAN relaxed each defect from one or more shaken starts with no symmetry, and the lowest end was searched for lower electronic and magnetic states in each functional but LAK, which is run without spin, and only where r²SCAN finds no moment. A moment that gains under 0.01 eV is dropped. That form, and up to two within 0.2 eV of it, were then relaxed with their symmetry held in a large cell of 192 sites at the crystal's own lattice, which chose between them. The resistivity is that of a lone defect in the infinite metal, to all orders in the large cell's self-consistent potential (on 3×3×3 k-points), and is averaged over its equivalent sites and orientations. One at.% is one defect for each 100 of the crystal's atoms. PBEsol, RPBE and LAK take the same structure, scaled to their own volume of the crystal. It's the cold, dilute limit, with no phonons, clusters or Kondo effect, and with no spin–orbit coupling unless that is named.", "our tests": "In our r²SCAN tests on about ten symmetric defects in six good metals, a denser mesh or a smearing of 0.04 eV changed the resistivity by at most 2%, and a cell of half the size by at most 4% (or 5% for one very weak scatterer). On 28 impurities' places, about twice as many fresh starts of the same kinds found nothing lower by more than about 0.01 eV, but other kinds of start often did. The functionals' spread is no bound on the error.", "lab check": "This method passed its lab check on elemental metals. The main method differed from the measured residual resistivities of 67 solutes and vacancies, in 12 elemental metals, by 30% on average, where our limit for passing is 35%. The 6 vacancies were off by a factor of 1.6 on average (5 too high), and the 12 solutes in cobalt by a factor of 1.6 on average (11 too low). The worst was a magnetic solute, too low by a factor of 4.9 in r²SCAN, but within a quarter in three other functionals. The main method differed from 6 less certain values, among them Ru's only two, by a factor of 2.3 on average. We found no measurement for Rh, Ir or a compound.", "host": {"formula": "Hf2Si", "structure": "CuAl2 type", "space group": "I4/mcm (140)", "a, b and c in r²SCAN, Å": [6.556, 6.556, 5.174]}, "defects": [{"defect": "Hf between the sites", "the added resistivity in the dilute limit, in µΩ·cm per at.%, as a mean over directions": {"r²SCAN": 48.7, "PBEsol": 47.2, "RPBE": 47.6, "LAK": 46.2}, "the methods' range, as % of their mean": 5, "that resistivity along each axis, in r²SCAN": {"a": 62.2, "c": 21.8}, "that resistivity from the small cell, in r²SCAN": {"relaxed": 49.5, "relaxed, with spin–orbit coupling": 50.1}, "the relaxed defect, in r²SCAN": {"nearest atoms' distances from it, Å (and those of their sites in the perfect crystal)": ["1 Hf at 2.42 (1.79)", "2 Hf at 2.49 (2.02)", "4 Si at 2.76 (2.81)", "2 Hf at 2.81 (2.59)"], "largest move of a host atom, Å": 0.63, "swelling of the crystal at a fixed number of sites, Å³, from the stress": 26.5}, "search": {"starts": 4, "of which ended in this form": 3, "next lowest ends, in r²SCAN": [{"eV higher, in the large cell": 0.0, "nearest atoms": {"Hf": 2, "Si": 4}, "shortest distance, Å": 2.42}]}, "doubts": ["Some of these results are doubtful; see the notes after them."], "notes_on_the_results": {"doubts": ["Another form lies within 0.04 eV, and may be the real one."]}}, {"defect": "Si between the sites", "the added resistivity in the dilute limit, in µΩ·cm per at.%, as a mean over directions": {"r²SCAN": 36.2, "PBEsol": 36.1, "RPBE": 35.5, "LAK": 33.5}, "the methods' range, as % of their mean": 8, "that resistivity along each axis, in r²SCAN": {"a": 43.8, "c": 21.0}, "that resistivity from the small cell, in r²SCAN": {"relaxed": 38.8, "relaxed, with spin–orbit coupling": 38.2}, "the relaxed defect, in r²SCAN": {"nearest atoms' distances from it, Å (and those of their sites in the perfect crystal)": ["2 Hf at 2.29 (1.66)", "1 Si at 2.42 (2.38)", "2 Hf at 2.57 (2.54)", "2 Hf at 2.85 (2.93)"], "largest move of a host atom, Å": 0.64, "swelling of the crystal at a fixed number of sites, Å³, from the stress": 21.9}, "search": {"starts": 4, "of which ended in this form": 1, "next lowest ends, in r²SCAN": [{"eV higher, in the large cell": 0.03, "nearest atoms": {"Hf": 5, "Si": 4}, "shortest distance, Å": 2.31}]}, "doubts": ["Some of these results are doubtful; see the notes after them."], "notes_on_the_results": {"doubts": ["Another form lies within 0.04 eV, and may be the real one."]}}, {"defect": "a vacancy on the Hf site", "the added resistivity in the dilute limit, in µΩ·cm per at.%, as a mean over directions": {"r²SCAN": 97.9, "PBEsol": 92.6, "RPBE": 96.3, "LAK": 100.0}, "the methods' range, as % of their mean": 8, "that resistivity along each axis, in r²SCAN": {"a": 129.0, "c": 35.6}, "that resistivity from the small cell, in r²SCAN": {"relaxed": 97.5, "with the host's atoms left on their sites": 96.6, "relaxed, with spin–orbit coupling": 104.0}, "the relaxed defect, in r²SCAN": {"nearest atoms' distances from the empty site, Å (and those of their sites in the perfect crystal)": ["4 Si at 2.75 (2.79)", "1 Hf at 2.78 (2.91)", "2 Hf at 3.07 (3.11)", "4 Hf at 3.36 (3.30)"], "largest move of a host atom, Å": 0.13, "swelling of the crystal at a fixed number of sites, Å³, from the stress": -2.9}, "search": {"starts": 1}}, {"defect": "a vacancy on the Si site", "the added resistivity in the dilute limit, in µΩ·cm per at.%, as a mean over directions": {"r²SCAN": 23.3, "PBEsol": 19.1, "RPBE": 21.1, "LAK": 26.5}, "the methods' range, as % of their mean": 33, "that resistivity along each axis, in r²SCAN": {"a": 28.0, "c": 13.9}, "that resistivity from the small cell, in r²SCAN": {"relaxed": 23.8, "with the host's atoms left on their sites": 25.5, "relaxed, with spin–orbit coupling": 25.4}, "the relaxed defect, in r²SCAN": {"nearest atoms' distances from the empty site, Å (and those of their sites in the perfect crystal)": ["2 Si at 2.62 (2.59)", "8 Hf at 2.78 (2.79)"], "largest move of a host atom, Å": 0.04, "swelling of the crystal at a fixed number of sites, Å³, from the stress": -3.6}, "search": {"starts": 1}}, {"defect": "Hf on the Si site", "the added resistivity in the dilute limit, in µΩ·cm per at.%, as a mean over directions": {"r²SCAN": 83.3, "PBEsol": 80.7, "RPBE": 79.5, "LAK": 83.2}, "the methods' range, as % of their mean": 5, "that resistivity along each axis, in r²SCAN": {"a": 104.0, "c": 42.6}, "that resistivity from the small cell, in r²SCAN": {"relaxed": 83.1, "with the host's atoms left on their sites": 87.9, "relaxed, with spin–orbit coupling": 84.5}, "the relaxed defect, in r²SCAN": {"nearest atoms' distances from it, Å (and those of their sites in the perfect crystal)": ["2 Si at 2.66 (2.59)", "8 Hf at 2.88 (2.79)"], "largest move of a host atom, Å": 0.09, "swelling of the crystal at a fixed number of sites, Å³, from the stress": 11.6}, "search": {"starts": 1}}, {"defect": "Si on the Hf site", "the added resistivity in the dilute limit, in µΩ·cm per at.%, as a mean over directions": {"r²SCAN": 28.6, "PBEsol": 25.4, "RPBE": 26.8, "LAK": 24.6}, "the methods' range, as % of their mean": 15, "that resistivity along each axis, in r²SCAN": {"a": 36.8, "c": 12.3}, "that resistivity from the small cell, in r²SCAN": {"relaxed": 28.7, "with the host's atoms left on their sites": 29.9, "relaxed, with spin–orbit coupling": 27.5}, "the relaxed defect, in r²SCAN": {"nearest atoms' distances from it, Å (and those of their sites in the perfect crystal)": ["2 Si at 2.61 (2.54)", "1 Hf at 2.73 (2.76)", "2 Hf at 3.04 (3.07)", "1 Hf at 3.10 (3.06)", "2 Hf at 3.14 (3.24)", "2 Si at 3.22 (3.18)"], "largest move of a host atom, Å": 0.09, "distance from the site's middle, Å": 0.44, "swelling of the crystal at a fixed number of sites, Å³, from the stress": -5.1}, "search": {"starts": 1}}], "off its composition": {"about": "The host's chemical potentials are those of dilute vacancies and antisites (and of any self-interstitials that were calculated) at a low temperature. An excess is held by the commonest of them, as long as that has under 2% of its sites at 400 °C. Near that limit, or near a switch, several defects share it. In our tests the given value was then up to 45% off at that limit, and up to severalfold or more at a switch. No second phase is allowed for, so a real compound may not get that far off its composition.", "energies of formation at the exact composition, eV": {"Hf between the sites": {"r²SCAN": 7.71, "PBEsol": 7.12, "RPBE": 7.37}, "Si between the sites": {"r²SCAN": 4.78, "PBEsol": 4.69, "RPBE": 4.41}, "a vacancy on the Hf site": {"r²SCAN": 4.04, "PBEsol": 4.0, "RPBE": 3.61}, "a vacancy on the Si site": {"r²SCAN": 2.7, "PBEsol": 2.58, "RPBE": 2.45}, "Hf on the Si site": {"r²SCAN": 3.94, "PBEsol": 3.48, "RPBE": 3.64}, "Si on the Hf site": {"r²SCAN": 2.7, "PBEsol": 2.58, "RPBE": 2.45}}, "the switch for Hf": "As the excess grows another defect takes it over, unless a second phase forms first. In equilibrium at 400 °C, with no vibrations, the fraction of their sites that each has at that switch is about 1e-06 in PBEsol. In r²SCAN and RPBE there's none while they're dilute.", "an excess of Hf, below the switch": {"is held by": {"r²SCAN": "a vacancy on the Si site", "PBEsol": "a vacancy on the Si site", "RPBE": "a vacancy on the Si site"}, "added resistivity in the dilute limit, µΩ·cm for each at.% more Hf": {"r²SCAN": 35.0, "PBEsol": 28.7, "RPBE": 31.7}}, "an excess of Hf, above the switch": {"is held by": {"r²SCAN": "a vacancy on the Si site", "PBEsol": "Hf on the Si site", "RPBE": "a vacancy on the Si site"}, "added resistivity in the dilute limit, µΩ·cm for each at.% more Hf": {"r²SCAN": 35.0, "PBEsol": 80.7, "RPBE": 31.7}}, "an excess of Si": {"is held by": {"r²SCAN": "Si on the Hf site", "PBEsol": "Si on the Hf site", "RPBE": "Si on the Hf site"}, "added resistivity in the dilute limit, µΩ·cm for each at.% more Si": {"r²SCAN": 28.6, "PBEsol": 25.4, "RPBE": 26.8}}}, "series": ["The resistivity of compounds for wiring that are off their composition", "The resistivity of self-interstitials in conductors for wiring", "The resistivity of vacancies in conductors for wiring", "The resistivity of antisites in conductors for wiring"], "structures, in r²SCAN": {"crystal": {"primitive vectors, Å": [[0.0, 0.0, -5.1742], [3.278, -3.278, -2.5871], [-3.278, -3.278, 2.5871]], "atoms, Å": ["Hf 1.0281 -4.3061 -2.5871", "Hf -1.0281 -4.3061 0", "Hf -1.0281 -2.2499 -2.5871", "Hf 1.0281 -2.2499 -5.1742", "Si 0 0 -1.2936", "Si 0 0 -3.8807"], "supercell, in primitive vectors": [[4, -2, 2], [2, -2, -2], [2, 2, 2]]}, "Hf between the sites": {"place in the crystal, Å": [-0.988, -2.29, 0.0], "nearest atoms, from there": ["Hf 0 0 0", "Hf -1.709 1.709 0", "Hf -0.076 -2.484 0", "Hf 2.484 0.076 0", "Si 0.93 2.262 -1.283", "Si 0.93 2.262 1.283", "Si -2.262 -0.93 1.283", "Si -2.262 -0.93 -1.283", "Hf -0.061 0.061 -2.804", "Hf -0.061 0.061 2.804", "Hf 2.015 -2.015 -2.569", "Hf 2.015 -2.015 2.569", "Hf -1.241 -3.239 2.631", "Hf 3.239 1.241 -2.631", "Hf -1.241 -3.239 -2.631", "Hf 3.239 1.241 2.631", "Hf -1.291 3.365 2.638", "Hf -3.365 1.291 -2.638", "Hf -3.365 1.291 2.638", "Hf -1.291 3.365 -2.638", "Hf -0.07 4.559 0", "Hf -4.559 0.07 0", "Hf 3.262 -3.262 0", "Hf -3.303 -3.227 0", "Hf 3.227 3.303 0"]}, "Si between the sites": {"place in the crystal, Å": [0.896, -3.278, -1.294], "nearest atoms, from there": ["Si 0 0 0", "Hf 0.258 -1.38 -1.808", "Hf 0.258 1.38 1.808", "Si 2.42 0 0", "Hf -1.937 -1.021 1.348", "Hf -1.937 1.021 -1.348", "Hf 1.316 2.202 -1.241", "Hf 1.316 -2.202 1.241", "Si -0.899 3.294 0.041", "Si -0.899 -3.294 -0.041", "Si 2.42 -0.004 -2.665", "Si 2.42 0.004 2.665", "Hf 0.132 1.012 -3.936", "Hf 0.132 -1.012 3.936", "Hf -3.132 2.262 1.332", "Hf -3.132 -2.262 -1.332", "Si -4.138 0 0", "Si -0.887 3.261 -2.581", "Si -0.887 -3.261 2.581", "Hf 3.421 -2.271 -1.32", "Hf 3.421 2.271 1.32", "Si -0.98 -3.433 -2.704", "Si -0.98 3.433 2.704", "Hf -1.948 -1.062 -3.947", "Hf -1.948 1.062 3.947", "Hf 1.352 -4.342 -1.315", "Hf 1.352 4.342 1.315"]}, "a vacancy on the Hf site": {"place in the crystal, Å": [1.028, -4.306, -2.587], "nearest atoms, from there": ["Si -1.027 -2.211 1.281", "Si -1.027 -2.211 -1.281", "Si 2.211 1.027 -1.281", "Si 2.211 1.027 1.281", "Hf -1.964 1.964 0", "Hf 1.193 -1.193 -2.568", "Hf 1.193 -1.193 2.568", "Hf -2.073 -0.004 2.644", "Hf 0.004 2.073 -2.644", "Hf -2.073 -0.004 -2.644", "Hf 0.004 2.073 2.644", "Hf 1.232 3.288 0", "Hf -3.288 -1.232 0", "Hf 1.217 -3.3 0", "Hf 3.3 -1.217 0", "Si -1.022 4.282 1.283", "Si -1.022 4.282 -1.283", "Si -4.282 1.022 -1.283", "Si -4.282 1.022 1.283", "Si -1.034 -2.257 3.884", "Si -1.034 -2.257 -3.884", "Si 2.257 1.034 -3.884", "Si 2.257 1.034 3.884", "Hf -2.055 -4.478 0", "Hf 4.478 2.055 0", "Hf 0 0 -5.151", "Hf 0 0 5.151"]}, "a vacancy on the Si site": {"place in the crystal, Å": [0.0, 0.0, -1.294], "nearest atoms, from there": ["Si 0 0 -2.624", "Si 0 0 2.624", "Hf -1.028 -2.222 -1.315", "Hf 1.028 2.222 -1.315", "Hf -1.028 2.222 1.315", "Hf 1.028 -2.222 1.315", "Hf 2.222 -1.028 -1.315", "Hf -2.222 -1.028 1.315", "Hf -2.222 1.028 -1.315", "Hf 2.222 1.028 1.315", "Hf 1.016 -4.286 -1.293", "Hf -1.016 -4.286 1.293", "Hf 1.016 4.286 1.293", "Hf -1.016 4.286 -1.293", "Hf -4.286 -1.016 -1.293", "Hf -4.286 1.016 1.293", "Hf 4.286 -1.016 1.293", "Hf 4.286 1.016 -1.293", "Hf 1.029 -2.254 -3.891", "Hf -1.029 2.254 -3.891", "Hf 1.029 2.254 3.891", "Hf -2.254 1.029 3.891", "Hf -1.029 -2.254 3.891", "Hf -2.254 -1.029 -3.891", "Hf 2.254 1.029 -3.891", "Hf 2.254 -1.029 3.891"]}, "Hf on the Si site": {"place in the crystal, Å": [0.0, 0.0, -1.294], "nearest atoms, from there": ["Hf 0 0 0", "Si 0 0 -2.661", "Si 0 0 2.661", "Hf -1.07 -2.303 -1.358", "Hf 1.07 2.303 -1.358", "Hf -1.07 2.303 1.358", "Hf 1.07 -2.303 1.358", "Hf 2.303 -1.07 -1.358", "Hf -2.303 -1.07 1.358", "Hf -2.303 1.07 -1.358", "Hf 2.303 1.07 1.358", "Hf 1.038 -4.314 -1.297", "Hf -1.038 -4.314 1.297", "Hf 1.038 4.314 1.297", "Hf -1.038 4.314 -1.297", "Hf -4.314 -1.038 -1.297", "Hf -4.314 1.038 1.297", "Hf 4.314 -1.038 1.297", "Hf 4.314 1.038 -1.297", "Hf 1.032 -2.266 -3.912", "Hf -1.032 2.266 -3.912", "Hf 1.032 2.266 3.912", "Hf -2.266 1.032 3.912", "Hf -1.032 -2.266 3.912", "Hf -2.266 -1.032 -3.912", "Hf 2.266 1.032 -3.912", "Hf 2.266 -1.032 3.912"]}, "Si on the Hf site": {"place in the crystal, Å": [1.028, -4.306, -2.587], "nearest atoms, from there": ["Si 0.158 0.406 0", "Si -1.067 -2.281 1.288", "Si -1.067 -2.281 -1.288", "Si 2.314 1.092 -1.311", "Si 2.314 1.092 1.311", "Hf -2.027 2.041 0", "Hf 1.18 -1.18 -2.515", "Hf 1.18 -1.18 2.515", "Hf -2.043 -0.013 2.554", "Hf -2.043 -0.013 -2.554", "Hf 0.02 2.059 -2.553", "Hf 0.02 2.059 2.553", "Hf 3.276 -1.201 0", "Hf 1.203 -3.293 0", "Hf 1.251 3.31 0", "Hf -3.317 -1.257 0", "Si -1.036 -2.253 3.863", "Si -1.036 -2.253 -3.863", "Si 2.249 1.04 -3.869", "Si 2.249 1.04 3.869", "Si -4.294 1.019 -1.282", "Si -4.294 1.019 1.282", "Si -1.02 4.307 1.283", "Si -1.02 4.307 -1.283", "Hf -2.069 -4.516 0", "Hf 4.514 2.075 0"]}}, "run_times": ["r²SCAN relaxation of the perfect crystal (6 atoms): 41 s on 8 vCPUs (AMD EPYC).", "r²SCAN relaxations from several starts, without symmetry, in the DFT code, 6 runs (95 to 97 atoms): 2,625 to 11,935 s each on 16 vCPUs (AMD EPYC).", "r²SCAN relaxation, in which at least one calculation stopped for want of memory, 8 runs: 167 to 1,241 s each on 16 vCPUs (AMD EPYC).", "r²SCAN relaxation, 7 runs (191 to 193 atoms): 20 to 38 s each on one H200.", "r²SCAN search for lower electronic states in the DFT code, 3 runs (95 to 97 atoms): 1,488 to 3,420 s each on 16 vCPUs (AMD EPYC).", "PBEsol stresses of the perfect crystal, for its volume, in the DFT code (6 atoms): 52 s on 8 vCPUs (AMD EPYC).", "PBEsol search for lower electronic states in the DFT code, in which at least one calculation stopped for want of memory, 2 runs: 539 to 926 s each on 16 vCPUs (AMD EPYC).", "PBEsol search for lower electronic states in the DFT code, 2 runs (96 to 97 atoms): 24 to 26 s each on one H200.", "RPBE stresses of the perfect crystal, for its volume, in the DFT code (6 atoms): 54 s on 8 vCPUs (AMD EPYC).", "RPBE search for lower electronic states in the DFT code, 5 runs (95 to 97 atoms): 543 to 1,037 s each on 16 vCPUs (AMD EPYC).", "r²SCAN residual resistivity in the DFT code, in which at least one calculation stopped for want of memory, 4 runs: 115 to 178 s each on 16 vCPUs (AMD EPYC).", "r²SCAN residual resistivity in the DFT code, 4 runs (191 to 193 atoms): 32 to 39 s each on one H200.", "PBEsol residual resistivity in the DFT code, in which at least one calculation stopped for want of memory, 4 runs: 136 to 822 s each on 16 vCPUs (AMD EPYC).", "PBEsol residual resistivity in the DFT code, 4 runs (191 to 193 atoms): 24 to 33 s each on one H200.", "RPBE residual resistivity in the DFT code, in which at least one calculation stopped for want of memory, 4 runs: 118 to 143 s each on 16 vCPUs (AMD EPYC).", "RPBE residual resistivity in the DFT code, 4 runs (191 to 193 atoms): 27 to 37 s each on one H200.", "LAK stresses of the perfect crystal, for its volume, in the DFT code (6 atoms): 79 s on 8 vCPUs (AMD EPYC).", "LAK residual resistivity in the DFT code, in which at least one calculation stopped for want of memory, 4 runs: 111 to 144 s each on 16 vCPUs (AMD EPYC).", "LAK residual resistivity in the DFT code, 4 runs (191 to 193 atoms): 32 to 44 s each on one H200.", "r²SCAN residual resistivity in the DFT code, 12 runs (95 to 192 atoms): 199 to 705 s each on 16 vCPUs (AMD EPYC).", "r²SCAN+SOC residual resistivity in the DFT code, in which at least one calculation stopped for want of memory, 6 runs: 3 to 103 s each on 16 vCPUs (AMD EPYC).", "r²SCAN+SOC residual resistivity in the DFT code, 6 runs (95 to 97 atoms): 54 to 84 s each on one H200.", "r²SCAN single point on the perfect supercell in the DFT code, 2 runs (96 to 192 atoms): 45 to 100 s each on 16 vCPUs (AMD EPYC).", "PBEsol single point on the perfect supercell in the DFT code (192 atoms): 104 s on 16 vCPUs (AMD EPYC).", "RPBE single point on the perfect supercell in the DFT code (192 atoms): 92 s on 16 vCPUs (Intel Xeon).", "r²SCAN stresses of the perfect crystal, for its volume, in the DFT code (6 atoms): 52 s on 8 vCPUs (AMD EPYC).", "r²SCAN relaxation (193 atoms): 41 s on one H100.", "r²SCAN search for lower electronic states in the DFT code, in which at least one calculation stopped for want of memory, 3 runs: 1,982 to 2,089 s each on 16 vCPUs (AMD EPYC).", "r²SCAN search for lower electronic states in the DFT code, 3 runs (95 to 97 atoms): 36 to 45 s each on one H200.", "PBEsol search for lower electronic states in the DFT code, 4 runs (95 to 97 atoms): 720 to 1,238 s each on 16 vCPUs (AMD EPYC).", "RPBE search for lower electronic states in the DFT code, in which at least one calculation stopped for want of memory: 1,189 s on 16 vCPUs (AMD EPYC).", "RPBE search for lower electronic states in the DFT code (97 atoms): 30 s on one H100.", "PBEsol residual resistivity in the DFT code, 2 runs (191 to 192 atoms): 712 to 714 s each on 16 vCPUs (AMD EPYC).", "RPBE residual resistivity in the DFT code, 2 runs (191 to 192 atoms): 485 to 709 s each on 16 vCPUs (AMD EPYC).", "LAK residual resistivity in the DFT code, 2 runs (191 to 192 atoms): 685 to 799 s each on 16 vCPUs (AMD EPYC)."]}